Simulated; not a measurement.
{"formula": "Ag2V3TeS6", "space_group": "Amm2", "property": "magnetocrystalline anisotropy and orbital moments", "method": {"name": "r²SCAN with spin–orbit coupling, by second variation with a local stand-in for r²SCAN's exchange–correlation kernel in the spins' response", "program": "dft", "known_error": "On 20 ferromagnetic metals in our tests, given their measured structures and orders, it had the measured easy direction for 15 and the anisotropy constant within a factor of two for 10, but another order can reverse its sign."}, "notes": ["Orbital moments are means over a site's atoms, within atomic spheres, in second variation, and positive where parallel to the atom's spin.", "The finest k-mesh has 864 points, with 232 empty bands and a smearing of 0.1 eV.", "The remaining notes are on the crystal's structure and ground state.", "Without a U, r²SCAN can turn an insulating sulfide or selenide with moments into a metal, as r²SCAN did GaV₄S₈ in our tests, though most such metals had no gap in HSE06 either."], "caution": "Some of these results are doubtful; see the notes after them.", "values": {"anisotropy_constant_MJ_per_m3": 0.11, "anisotropy_energy_meV_per_magnetic_atom": 0.047, "easy_axis": "a", "hard_axis": "c", "direction_is_clear_of_the_k_point_error": true, "orbital_moments_μB": {"spins along a": {"V1": -0.012, "V2": -0.01}, "spins along b": {"V1": -0.005, "V2": -0.005}}}, "structure": {"cell": {"a": 8.027, "b": 9.622, "c": 5.583}, "sites": [["Ag", "4d", 0, 0.1693, 0], ["V", "2b", 0.5, 0, 0.1785], ["V", "4e", 0.5, 0.1698, 0.6939], ["Te", "2a", 0, 0, 0.5242], ["S", "4c", 0.3281, 0, 0.5224], ["S", "8f", 0.3174, 0.1676, 0.0219]], "relaxed_in": "r²SCAN", "starting_structure": "a measured one from the Crystallography Open Database"}, "ground_state": {"method": "r²SCAN", "program": "dft", "energy_above_hull_meV_per_atom": 0, "magnetic_order": "antiferromagnetic"}, "notes_on_the_results": {"notes": ["In the calculated order, spins are opposed in all of the V1–V2 pairs at 3.16 Å and in none at 3.18 Å. An element's sites are numbered as they come in the structure. The real crystal's pattern can be another.", "Spin–orbit coupling is added to the collinear state by second variation. In r²SCAN the spin moments within atomic spheres are V1 ±0.71, V2 ±0.55 μB.", "The easiest direction is a. Spins along b cost 0.047 meV per magnetic atom more, and along c, the hardest, 0.049. The barrier between the first two is K = 0.105 MJ/m³, to within about 0.005 from the k-points and their smearing.", "In meV per magnetic atom, the energy along b less that along a is made of +0.048 from spin–orbit coupling in second variation and −0.001 from the dipolar fields of every atom's moment (without a sample's shape). Half the change in each element's spin–orbit energy is Ag −0.006, V +0.006, Te +0.055, S −0.007. That splits what two elements cause together equally between them, and would add up to the first part if second order were exact.", "The DFT code's own check of how the spins respond is poor here, so second variation may be far off a self-consistent result.", "The anisotropy is for 0 K, and includes the dipolar energy. We haven't tested the orbital moments against measurements. The anisotropy belongs to the distorted crystal, and can be quite different in space group P-62m, with which the relaxation began.", "The remaining notes are on the crystal's structure and ground state.", "The crystal's relaxation began in space group P-62m with 12 atoms in the primitive cell, and didn't keep that symmetry.", "DFT often gives a metal weak moments that the real one lacks, so this one's may not be real.", "The ground state's Fermi level lies about 0.3 eV below a gap of about 0.6 eV, with 2 holes between them for every 24 atoms."]}, "run_times": {"this_property": ["r²SCAN single point with force-theorem magnetic anisotropy, 2 runs (24 atoms, 108 k-points, spin-polarised): 3.8 min and 23 min (864-point k-mesh for the non-self-consistent bands) on 16 vCPUs.", "pymatgen, Ewald sums of magnetic dipoles: 1 s on 4 vCPUs (Intel Xeon).", "Together these used 7.3 vCPU-hours."]}}